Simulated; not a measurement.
{"formula": "Cu3Au", "space_group": "Pm-3m", "property": "the elastic constants, and the bulk, shear and Young's moduli, in a hybrid", "method": {"name": "small strains in a hybrid, starting from the crystal as relaxed in HSEsol", "program": "dft", "run_in": "HSEsol", "as_run": ["The DFT code strained the relaxed crystal in HSEsol. Its stresses are corrected for a coarse k-mesh by runs of r²SCAN. r²SCAN has next to no gap there, so that correction is rough."], "in_general": "The crystal is strained slightly along each independent direction, in the hybrid that relaxed it and its own magnetic order. Each cell's atoms are relaxed on a coarse k-mesh, and r²SCAN's change of stress on a fine one corrects for that, except in a magnetic or correlated insulator, or where a strain nearly closes r²SCAN's gap. The moduli are Hill's means at 0 K. The DFT code relaxes the crystal and each strained cell's atoms, and gives the stresses. Our own scripts combine them and fit the constants.", "caveats": ["Those differ slightly, which adds to the error of any difference between the runs, and can by itself fail a check."]}, "caution": "Some of these results are doubtful; see the notes after them.", "values": {"bulk_modulus_in_GPa": 156, "shear_modulus_in_GPa": 49, "Young's_modulus_in_GPa": 133}, "structure": {"cell": {"a": 3.723}, "sites": [["Cu", "3c", 0, 0.5, 0.5], ["Au", "1a", 0, 0, 0]], "relaxed_in": "HSEsol", "starting_structure": "a measured one from the Crystallography Open Database"}, "notes_on_the_results": {"notes": ["The DFT code strained the relaxed crystal in HSEsol. Its stresses are corrected for a coarse k-mesh by runs of r²SCAN. r²SCAN has next to no gap there, so that correction is rough.", "Elastic constants in GPa (atoms relaxed under strains of about 2%): C₁₁ = 189, C₁₂ = 139, C₄₄ = 77.0.", "A polycrystal, by Hill's mean: bulk modulus 156 GPa, shear modulus 49.0 GPa, Young's modulus 133 GPa, Poisson's ratio 0.36.", "With 686 k-points on the coarse mesh in place of 500, the bulk and shear moduli are 156 and 55.0 GPa, and single strains' stiffnesses move by up to 32%.", "Held at the hybrid's lattice and not its own, and with its atoms relaxed, r²SCAN gives a bulk modulus of 170 GPa and a shear modulus of 53.9 GPa."], "on_the_method": {"caveats": ["With 686 k-points on the coarse mesh in place of 500, the bulk and shear moduli are 156 and 55.0 GPa, and single strains' stiffnesses move by up to 32%."]}}, "run_times": {"this_calculation": ["r²SCAN relaxation in a fixed cell for the elastic constants, 3 runs (4 atoms, 20×20×20 k-mesh, 1 step): 7 to 25 s each on 16 vCPUs (AMD EPYC), summing to 52 s.", "HSEsol relaxation in a fixed cell for the elastic constants, 2 runs (4 atoms, 500 k-points, 1 step): 49 to 60 s each on 16 vCPUs.", "r²SCAN single point for the elastic constants, 4 runs (4 atoms): from 5 s (500 k-points) to 7 s (686 k-points) on 4 vCPUs (AMD EPYC), summing to 24 s.", "r²SCAN single point for the elastic constants, 2 runs (4 atoms, 20×20×20 k-mesh): 19 to 23 s each on 16 vCPUs.", "HSEsol single point for the elastic constants, 2 runs (4 atoms, 686 k-points): 60 to 70 s each on 16 vCPUs.", "Together these used 90 vCPU-minutes."]}}